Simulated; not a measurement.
{"material": "amorphous P₂Sn₂O₉ on 4H-SiC", "family": "amorphous insulators on GaN and silicon carbide", "design": {"channel": "4H-SiC", "host": "Sn", "guest": "P", "share": 0.5, "nitrogen": 0}, "what": "one cell of amorphous P₂Sn₂O₉", "formula": "Sn16O72P16", "method": "Quenched from the melt with the learned potential PET-MAD, which also gave the vibrations, and relaxed with its cell in r²SCAN (our DFT code). The gap with vibrations is from one snapshot, so its difference from the gap at rest is noisy. A gap is at Γ. It passes over one filled level for every 20 anions, and up to as many empty ones that are spread over fewer than ten atoms. The optical permittivity is from r²SCAN in VASP.", "check_against_measurements": {"summary": "Barriers for holes were compared with 18 photoemission values from three groups, mostly of simple oxides on GaN. A change of insulator within one group's values was 0.63 eV off, against 1.03 eV for predicting no change, but among the metal oxides alone it was hardly better than predicting no change. Barriers for electrons failed the same check (1.6 eV off, no better than no change), and oxynitrides, the interface's own dipole and the other properties are unchecked.", "properties": {"barrier for holes": {"bar": "missed, with an error in a change of 0.63 eV, where 0.5 was allowed and predicting no change gives 1.03", "least_change_taken_as_resolved": "0.65 eV"}}, "failed": {"barrier for electrons": "an error in a change of 1.63 eV, against a bar of 0.50 and 1.60 for predicting no change"}}, "known_limit": "Against 12 measured cases on GaN and SiC, ten of this method's conduction edges were within about 0.8 eV, as often high as low. MgO's was about 3 eV too low, and that of an oxide of Al and Ti 1.5 eV too high. So a change in the barrier for electrons between insulators was no better than predicting none.", "caveats": ["By our own rule, a cell is partly crystallised if its cations' strongest Bragg peak is over half a perfect crystal's. Glassy ones have 0.15 to 0.4 of it, and some lie between.", "The hybrid's gaps of these glasses can miss those of real films by about 2 eV either way. Silica's is 9.9 eV against a measured 8.9 (Afanas'ev and Stesmans, 2000), and MgO's barriers on GaN are 2.3 eV for holes and 0.1 for electrons, against a measured 1.2 and 2.8 (Supardan and colleagues, 2019)."], "quench_ps": 13.8, "partly_crystallised": false, "density_g_cm3": 3.214, "optical_permittivity_zz": 2.385, "gap_ev": {"r2scan": 2.933, "hse06": 4.079, "dielectric_dependent_pbe0": 6.6, "dielectric_dependent_pbe0_with_vibrations": 6.304}, "cations": {"P": {"anions_around": 4.0, "median_bond_angstrom": 1.54}, "Sn": {"anions_around": 5.125, "median_bond_angstrom": 2.036}}, "largest_force_left_ev_angstrom": 0.046, "structure_from_learned_potential": {"lattice_angstrom": [[12.299, 0.0, 0.0], [0.0, 12.299, 0.0], [0.0, 0.0, 12.299]], "sites_fractional": [["O", 0.6419, 0.7844, 0.8942], ["P", 0.5594, 0.0638, 0.3092], ["Sn", 0.3283, 0.9873, 0.282], ["O", 0.7586, 0.8565, 0.4398], ["P", 0.4298, 0.928, 0.5331], ["O", 0.8704, 0.6449, 0.9473], ["O", 0.5206, 0.2301, 0.6854], ["P", 0.4368, 0.6188, 0.3364], ["O", 0.4251, 0.4801, 0.0212], ["O", 0.5958, 0.1, 0.1951], ["Sn", 0.4796, 0.7954, 0.8282], ["O", 0.7927, 0.4883, 0.319], ["O", 0.1668, 0.7186, 0.9098], ["O", 0.7727, 0.7047, 0.7563], ["O", 0.3552, 0.9287, 0.4333], ["Sn", 0.5995, 0.1481, 0.5578], ["O", 0.1042, 0.7696, 0.1042], ["O", 0.0104, 0.2967, 0.7802], ["Sn", 0.2437, 0.7806, 0.6253], ["O", 0.8614, 0.064, 0.2448], ["O", 0.4367, 0.5872, 0.4514], ["P", 0.9953, 0.8346, 0.6349], ["O", 0.2063, 0.6003, 0.0779], ["O", 0.0576, 0.3799, 0.5621], ["O", 0.9776, 0.7782, 0.5237], ["O", 0.8081, 0.4514, 0.9664], ["O", 0.9588, 0.5122, 0.0881], ["O", 0.4003, 0.942, 0.138], ["O", 0.8207, 0.4876, 0.7302], ["O", 0.0513, 0.8491, 0.3209], ["Sn", 0.0871, 0.5073, 0.1859], ["Sn", 0.3405, 0.5223, 0.1519], ["Sn", 0.914, 0.6215, 0.7814], ["O", 0.4413, 0.6599, 0.9291], ["O", 0.357, 0.8969, 0.631], ["O", 0.3207, 0.6706, 0.7085], ["O", 0.4724, 0.5308, 0.249], ["Sn", 0.7032, 0.4329, 0.8363], ["O", 0.0121, 0.5398, 0.6575], ["P", 0.8666, 0.9632, 0.1645], ["O", 0.2488, 0.846, 0.2522], ["O", 0.8209, 0.8871, 0.85], ["O", 0.6786, 0.6386, 0.4049], ["O", 0.4002, 0.9078, 0.9387], ["O", 0.2379, 0.7333, 0.4791], ["Sn", 0.9028, 0.82, 0.3798], ["P", 0.7221, 0.207, 0.898], ["O", 0.9165, 0.9275, 0.645], ["O", 0.1156, 0.8776, 0.6402], ["Sn", 0.792, 0.0051, 0.7311], ["P", 0.8782, 0.3903, 0.3238], ["O", 0.6259, 0.1223, 0.396], ["Sn", 0.896, 0.4175, 0.5889], ["Sn", 0.7449, 0.1402, 0.1556], ["O", 0.1866, 0.0515, 0.2477], ["P", 0.9082, 0.5279, 0.9742], ["O", 0.8432, 0.3174, 0.2245], ["O", 0.2209, 0.9533, 0.0383], ["Sn", 0.6163, 0.8, 0.3979], ["O", 0.6968, 0.0998, 0.8454], ["O", 0.4241, 0.4019, 0.6127], ["O", 0.9128, 0.1123, 0.764], ["O", 0.5892, 0.3129, 0.5239], ["O", 0.7295, 0.2816, 0.234], ["Sn", 0.1786, 0.7315, 0.337], ["P", 0.4666, 0.5401, 0.9172], ["O", 0.1847, 0.4353, 0.7297], ["O", 0.5905, 0.5249, 0.9075], ["P", 0.5343, 0.3449, 0.6344], ["O", 0.222, 0.4205, 0.1875], ["O", 0.8264, 0.5472, 0.5135], ["Sn", 0.3258, 0.5116, 0.6816], ["P", 0.791, 0.589, 0.4019], ["O", 0.5195, 0.8404, 0.523], ["P", 0.1891, 0.7195, 0.0265], ["P", 0.3334, 0.9, 0.0409], ["P", 0.7289, 0.8106, 0.8096], ["O", 0.5, 0.7268, 0.3104], ["O", 0.9776, 0.9653, 0.1069], ["O", 0.6092, 0.4201, 0.6997], ["O", 0.7745, 0.2004, 0.0104], ["P", 0.1158, 0.4682, 0.6291], ["O", 0.8469, 0.8578, 0.2268], ["O", 0.4392, 0.0998, 0.3166], ["Sn", 0.1186, 0.9238, 0.1728], ["O", 0.317, 0.6367, 0.2827], ["O", 0.306, 0.772, 0.0578], ["O", 0.4089, 0.4861, 0.8203], ["O", 0.6325, 0.2938, 0.8984], ["P", 0.9141, 0.2352, 0.75], ["O", 0.5675, 0.9396, 0.3175], ["O", 0.4767, 0.0399, 0.5567], ["O", 0.6775, 0.8819, 0.7167], ["O", 0.8689, 0.3418, 0.4356], ["O", 0.8749, 0.6634, 0.3509], ["O", 0.2026, 0.5295, 0.5618], ["O", 0.0839, 0.6138, 0.3004], ["O", 0.9929, 0.4184, 0.2916], ["O", 0.8623, 0.268, 0.6382], ["O", 0.9919, 0.5084, 0.8824], ["O", 0.7313, 0.0837, 0.6067], ["O", 0.9949, 0.7492, 0.7263], ["O", 0.8093, 0.2741, 0.8276], ["O", 0.7745, 0.9892, 0.0849]]}, "structure_after_r2scan": {"lattice_angstrom": [[12.023, 0.482, -0.205], [0.482, 12.535, -0.031], [-0.205, -0.031, 12.181]], "sites_fractional": [["O", 0.6446, 0.7958, 0.8959], ["P", 0.5391, 0.0704, 0.2985], ["Sn", 0.3086, 0.9876, 0.2737], ["O", 0.7509, 0.8558, 0.4386], ["P", 0.4206, 0.9433, 0.5321], ["O", 0.8712, 0.6428, 0.9468], ["O", 0.5196, 0.2389, 0.6872], ["P", 0.4473, 0.6284, 0.338], ["O", 0.4504, 0.4847, 0.028], ["O", 0.5791, 0.1211, 0.1932], ["Sn", 0.4784, 0.7916, 0.8281], ["O", 0.8021, 0.4877, 0.3105], ["O", 0.1564, 0.7084, 0.9126], ["O", 0.7725, 0.7177, 0.7501], ["O", 0.339, 0.9512, 0.433], ["Sn", 0.587, 0.1478, 0.558], ["O", 0.1005, 0.7573, 0.1116], ["O", 0.0321, 0.2715, 0.7805], ["Sn", 0.2519, 0.7898, 0.6219], ["O", 0.8481, 0.0366, 0.2504], ["O", 0.4592, 0.604, 0.4554], ["P", 0.9939, 0.8289, 0.6357], ["O", 0.2166, 0.5927, 0.0799], ["O", 0.0649, 0.3831, 0.5701], ["O", 0.9827, 0.7731, 0.5229], ["O", 0.8269, 0.4508, 0.968], ["O", 0.9767, 0.5153, 0.0887], ["O", 0.3807, 0.9385, 0.1299], ["O", 0.8243, 0.4913, 0.7323], ["O", 0.0394, 0.8424, 0.3172], ["Sn", 0.1029, 0.4992, 0.1956], ["Sn", 0.3583, 0.5201, 0.1564], ["Sn", 0.9155, 0.6257, 0.7812], ["O", 0.447, 0.6628, 0.9337], ["O", 0.3537, 0.9072, 0.6297], ["O", 0.3241, 0.6755, 0.7108], ["O", 0.4934, 0.5398, 0.254], ["Sn", 0.7182, 0.4303, 0.8377], ["O", 0.0056, 0.5464, 0.6527], ["P", 0.8406, 0.9431, 0.1623], ["O", 0.2407, 0.8461, 0.254], ["O", 0.8239, 0.8887, 0.8532], ["O", 0.6792, 0.6475, 0.3797], ["O", 0.3763, 0.8957, 0.9303], ["O", 0.2496, 0.7408, 0.4752], ["Sn", 0.8956, 0.8096, 0.3783], ["P", 0.7401, 0.2096, 0.9078], ["O", 0.905, 0.9198, 0.6394], ["O", 0.1108, 0.8756, 0.6457], ["Sn", 0.7936, 0.0078, 0.7336], ["P", 0.8907, 0.3861, 0.3219], ["O", 0.601, 0.1187, 0.3956], ["Sn", 0.8968, 0.4175, 0.5921], ["Sn", 0.7369, 0.1366, 0.1642], ["O", 0.1565, 0.0466, 0.2358], ["P", 0.9212, 0.5279, 0.9733], ["O", 0.8528, 0.3061, 0.2299], ["O", 0.1931, 0.9394, 0.0295], ["Sn", 0.6084, 0.81, 0.3852], ["O", 0.7111, 0.1086, 0.851], ["O", 0.4285, 0.416, 0.61], ["O", 0.9217, 0.1048, 0.7544], ["O", 0.5878, 0.3088, 0.522], ["O", 0.7409, 0.2728, 0.251], ["Sn", 0.1783, 0.7299, 0.3341], ["P", 0.4787, 0.5447, 0.922], ["O", 0.1902, 0.4483, 0.7352], ["O", 0.6052, 0.5307, 0.9052], ["P", 0.5392, 0.3476, 0.6336], ["O", 0.2495, 0.4178, 0.1956], ["O", 0.8086, 0.5404, 0.5115], ["Sn", 0.3275, 0.5203, 0.6874], ["P", 0.7915, 0.5864, 0.3957], ["O", 0.5184, 0.8589, 0.5141], ["P", 0.1862, 0.7093, 0.0297], ["P", 0.3138, 0.8901, 0.0346], ["P", 0.7277, 0.8222, 0.81], ["O", 0.4878, 0.74, 0.3045], ["O", 0.9483, 0.9399, 0.0973], ["O", 0.6216, 0.4125, 0.6986], ["O", 0.789, 0.1927, 0.0248], ["P", 0.1175, 0.4759, 0.6302], ["O", 0.8254, 0.8382, 0.2211], ["O", 0.4129, 0.1024, 0.2983], ["Sn", 0.0987, 0.9154, 0.1675], ["O", 0.3216, 0.6346, 0.2846], ["O", 0.3006, 0.7651, 0.0593], ["O", 0.4165, 0.4904, 0.8274], ["O", 0.6494, 0.3022, 0.9063], ["P", 0.9279, 0.2253, 0.7512], ["O", 0.5584, 0.9475, 0.297], ["O", 0.4612, 0.0519, 0.5638], ["O", 0.6704, 0.8996, 0.7211], ["O", 0.8849, 0.3441, 0.4364], ["O", 0.8855, 0.6522, 0.3628], ["O", 0.1994, 0.5345, 0.5618], ["O", 0.0938, 0.6075, 0.307], ["O", 0.0058, 0.4077, 0.2868], ["O", 0.8647, 0.2742, 0.6459], ["O", 0.0047, 0.5093, 0.8803], ["O", 0.7298, 0.0885, 0.6066], ["O", 0.9982, 0.7468, 0.7286], ["O", 0.8323, 0.2678, 0.8428], ["O", 0.7409, 0.985, 0.0895]]}, "run_times": ["r²SCAN and HSE06 on the channel's crystal in our DFT code (8 atoms): 8 s on 16 vCPUs (Intel Xeon).", "melt, quench and vibrations of the glass with PET-MAD, 6 runs (104 atoms): 1,321 to 2,279 s each on 4 vCPUs (AMD EPYC, Intel Xeon).", "r²SCAN relaxation of the glass in our DFT code, 6 runs (104 atoms): 208 to 545 s each on 16 vCPUs (AMD EPYC, Intel Xeon).", "levels of the glass in our DFT code, once with HSE06 and twice with dielectric-dependent PBE0, 6 runs (104 atoms): 262 to 427 s each on 16 vCPUs (AMD EPYC, Intel Xeon).", "melt and quench of the insulator on the channel with PET-MAD, 10 runs (284 atoms): 820 to 1,860 s each on 16 vCPUs (AMD EPYC, Intel Xeon).", "r²SCAN relaxation of the stack in our DFT code, 10 runs (380 atoms): 217 to 698 s each on 16 vCPUs (AMD EPYC, Intel Xeon)."]}